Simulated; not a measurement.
{"formula": "Yb(IO3)3·2H2O", "space_group": "P-1", "property": "band gap", "method": {"name": "HSE06, without phonons or spin–orbit coupling", "program": "dft", "known_error": "We have no test on such magnets, and in our tests on 44 magnetic insulators of 3d metals HSE06 missed the measured gap by 0.7 eV on average."}, "notes": ["The least direct gap is taken within one spin.", "HSE06's band edges were sought on its k-mesh, at points where the ground state's bands lie at or near their edges, and where its own levels pointed to a narrower gap. So a place that symmetry doesn't fix is usually taken from those bands, and is only rough.", "Spin–orbit coupling, which is left out, splits a partly filled f shell, and may change this gap markedly.", "Coordinates of k are in the reciprocal axes of the conventional cell.", "The remaining notes are on the crystal's structure and ground state.", "r²SCAN binds trivalent Yb too weakly, by about 0.6 eV for each Yb atom beyond its usual error, and divalent YbCl₂ by 0.4, in our tests against measurement. It also puts Yb's filled 4f levels too high, which narrows the gap of a compound of divalent Yb or closes it.", "r²SCAN+rVV10 can choose the wrong magnetic order, or give one to a crystal that really has none."], "caution": "The crystal's structure or ground state is in some doubt; see the notes after the results.", "structure": {"cell": {"a": 6.934, "b": 7.086, "c": 10.423, "alpha": 94.25, "beta": 104.67, "gamma": 109.5}, "sites": [["Yb", "2i", 0.109, 0.413, 0.2886], ["H", "2i", 0.1218, 0.256, 0.9004], ["H", "2i", 0.1968, 0.0721, 0.8918], ["H", "2i", 0.1777, 0.0287, 0.3133], ["H", "2i", 0.2882, 0.0943, 0.202], ["I", "2i", 0.2794, 0.725, 0.0384], ["I", "2i", 0.2804, 0.3554, 0.6655], ["I", "2i", 0.3117, 0.8489, 0.5706], ["O", "2i", 0.0819, 0.628, 0.1288], ["O", "2i", 0.0883, 0.8546, 0.6302], ["O", "2i", 0.1026, 0.804, 0.9114], ["O", "2i", 0.1478, 0.7354, 0.3965], ["O", "2i", 0.226, 0.1411, 0.2671], ["O", "2i", 0.2271, 0.5629, 0.7479], ["O", "2i", 0.2434, 0.2194, 0.8937], ["O", "2i", 0.2894, 0.468, 0.5138], ["O", "2i", 0.3905, 0.1114, 0.5408], ["O", "2i", 0.4386, 0.9702, 0.1417], ["O", "2i", 0.4336, 0.5476, 0.2455]], "relaxed_in": "r²SCAN+rVV10", "starting_structure": "a measured one from the Crystallography Open Database"}, "values": {"band_gap_eV": 4.42, "gap_type": "indirect, but nearly direct", "valence_top_at": "zone-boundary point k = (0.5, 0, 0)", "conduction_bottom_at": "zone-boundary point k = (−0.5, 0.5, 0.5)", "least_direct_gap_eV": 4.44, "least_direct_gap_at": "near k = (0.42, 0.3, −0.2)", "band_gap_with_spin_orbit_eV": null}, "ground_state": {"method": "r²SCAN+rVV10", "program": "dft", "energy_above_hull_meV_per_atom": 0, "band_gap_eV": 0.97, "band_gap_with_spin_orbit_eV": 0.81, "magnetic_order": "ferromagnetic", "kind_of_order_is_decided_in_this_method": false}, "notes_on_the_results": {"notes": ["Both edges belong to the minority spin.", "HSE06 with spin–orbit coupling isn't set up here for magnets. The change that the coupling makes in r²SCAN+rVV10 would leave a gap of 4.26 eV, but what it does to this partly filled shell there needn't hold in HSE06.", "The remaining notes are on the crystal's structure and ground state.", "The magnetic order is undecided, since the lowest states are too close to rank with confidence.", "The ground state's band edges weren't searched for again with spin–orbit coupling, so its gap with that may be too wide."]}, "run_times": {"this_property": ["HSE06 single point with band energies (38 atoms, 18 k-points, bands at 10 k-points, spin-polarised): 41 min on 16 vCPUs (AMD EPYC)."]}}